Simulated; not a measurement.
{"material": "Fm-3m NbC(100) on Fm-3m HoAs(100)", "family": "joints between two conductors", "design": {"substrate": "HoAs", "film": "NbC", "fit": 1}, "method": "One abrupt interface between two stoichiometric slabs in vacuum, at 0 K, with the film strained to the substrate. Indices are on the axes of each space group's standard setting. Each crystal was relaxed beforehand in r²SCAN+rVV10 in VASP. The learned potential PET-MAD ranked its faces and endings, and with D3 chose the arrangement, and but for magnetic metals and some other magnets set the film's thinning and inner displacements and each slab's far face, which DFT holds as they are. r²SCAN+rVV10 in our DFT code (PAW, 480 eV, dipole correction) relaxed up to 6 Å on each side of the interface, and the same atoms of each slab alone, for up to three pairs of endings. The values are those of the pair with the highest work of separation less the cost of its two cuts, which is the potential's less what the bare slabs gain in DFT.", "check_against_measurements": {"summary": "The works were compared with published values for 30 pairs. The 6 pairs of solid elements, whose values rest on estimated surface energies, were 0.27 J/m² off (root mean square), but the 24 of a metal on a carbide, nitride or boride, mostly measured as liquid drops and then raised by 28% (the median by which the solid metals' calculated surface energies exceed their liquids' measured surface tensions), were 1.3 J/m² too high on average, and their differences hardly beat predicting none (1.15 against 1.26 J/m²). The work functions of 41 faces, nearly all of elements, were 0.31 eV off, and 0.11 eV too low on average. Works between other compounds, and the distance, are unchecked. About a fifth of the library was added after this comparison: most of its magnets, ordered alloys and semimetals, every crystal of over 24 atoms, and those with Pr, Nd or a noble gas.", "properties": {"work of separation": {"bar": "missed, with an error in a change of 1.18 J/m², against a bar of 0.45 and 1.44 for predicting no change", "least_change_taken_as_resolved": "1.45 J/m²"}, "contact potential": {"bar": "missed, with an error in a change of 0.41 eV, against a bar of 0.30 and 0.82 for predicting no change", "least_change_taken_as_resolved": "0.45 eV"}}}, "known_limit": "Where our DFT code holds a lanthanide's 4f shell in the core, it uses pslibrary's PAW files with an added f projector. That projector was set by agreement with VASP, so a repeat in VASP isn't wholly independent.", "warnings": ["The 4f electrons of Ho are held in the core, as for a trivalent atom, by pslibrary's PAW files with an added f projector that was set by agreement with VASP.", "Nothing tests how far the two crystals would react in time, or whether this interface could be grown. Other faces, endings or oxygen contents can give very different values."], "caution": "Some of these results are doubtful; see the notes after them.", "substrate": {"formula": "HoAs", "space_group": "Fm-3m", "lattice_lengths_A": [5.763, 5.763, 5.763], "face": "(100)", "cells_in_the_ending": 1, "outer_planes_before_relaxing": "HoAs, HoAs at 2.9 Å", "on_the_relaxed_bare_face": "each element's outermost atom lies at a depth of 0.0 Å for As and 0.2 Å for Ho", "bare_work_function_eV": 4.04}, "film": {"formula": "NbC", "space_group": "Fm-3m", "lattice_lengths_A": [4.475, 4.475, 4.475], "face": "(100)", "cells_in_the_ending": 1, "outer_planes_before_relaxing": "NbC, NbC at 2.2 Å", "on_the_relaxed_bare_face": "each element's outermost atom lies at a depth of 0.0 Å for C and 0.2 Å for Nb", "note": "The lattice lengths are the unstrained crystal's, and the bare levels the strained film's.", "bare_work_function_eV": 3.73}, "fit": "8 cells of NbC(100) on 5 of HoAs(100), with [010] along [01-3], in 83.0 Å² and 136 atoms; the film is strained by +1.8% and +1.8% in the plane and −0.4% along its normal", "values": {"work_of_separation_J_per_m2": 1.11, "shortest_distance_across_A": 2.56, "contact_potential_eV": -0.32}, "standard_errors": {}, "definitions": {"work_of_separation_J_per_m2": "The energy to part the interface into two relaxed slabs, with the film still strained.", "shortest_distance_across_A": "The shortest distance between an atom of the substrate and one of the film.", "contact_potential_eV": "The film's work function less the substrate's, on the bare faces that join."}, "search": ["the learned potential PET-MAD, with D3's dispersion, relaxed 32 placings, and has a work of separation of 1.11 J/m² for this one", "HoAs ends, before relaxing and in one cell of its face, in HoAs, HoAs at 2.9 Å", "NbC ends, before relaxing and in one cell of its face, in NbC, NbC at 2.2 Å", "the potential has no spin, and was given Y in place of Ho"], "other_endings": [], "bonding": "shortest distance across 2.56 Å (C–Ho, the film's atom first); contacts within 1.17 times their covalent radii and 0.7 Å of both atoms' shortest: C–Ho 2.4 per nm² at 2.56–2.58 Å, Nb–As 7.2 per nm² at 2.83–3.16 Å, Nb–Ho 7.2 per nm² at 3.20–3.85 Å", "structure": {"cell_A": [[4.075, 8.151, 0.0], [-8.151, 4.075, 0.0], [0.0, 0.0, 35.84]], "symbols": "Ho As Ho As Ho As Ho As Ho As Ho As Ho As Ho As Ho As Ho As Ho As Ho As Ho As Ho As Ho As Ho As Ho As Ho As Ho As Ho As Nb C Nb C Nb C Nb C Nb C Nb C Nb C Nb C Nb C Nb C Nb C Nb C Nb C Nb C Nb C Nb C Nb C Nb C Nb C Nb C Nb C Nb C Nb C Nb C Nb C Nb C Nb C Nb C Nb C Nb C Nb C Nb C Nb C Nb C Nb C Nb C Nb C Nb C Nb C Nb C Nb C Nb C Nb C Nb C Nb C Nb C Nb C Nb C", "substrate_atoms": 40, "positions_from_the_learned_potential_A": [[-2.04, 6.12, 6.73], [-4.08, 4.08, 6.58], [-4.08, 4.08, 9.53], [-2.04, 6.12, 9.56], [-2.04, 6.11, 12.46], [-4.09, 4.08, 12.44], [-4.2, 3.99, 15.39], [-2.03, 6.1, 15.43], [-2.04, 10.19, 6.73], [-4.08, 8.16, 6.58], [-4.08, 8.15, 9.53], [-2.04, 10.19, 9.56], [-2.03, 10.17, 12.44], [-4.08, 8.14, 12.46], [-4.0, 8.08, 15.3], [-2.03, 10.09, 15.26], [-6.12, 6.12, 6.73], [-0.0, 0.01, 6.58], [-0.0, 0.0, 9.53], [-6.12, 6.12, 9.56], [-6.12, 6.09, 12.46], [-0.0, 0.0, 12.43], [-0.01, 0.01, 15.31], [-6.2, 6.08, 15.34], [2.04, 6.12, 6.73], [-0.0, 4.08, 6.58], [-0.0, 4.08, 9.53], [2.04, 6.12, 9.56], [2.05, 6.14, 12.46], [0.0, 4.09, 12.45], [-0.05, 4.13, 15.29], [2.12, 6.15, 15.34], [-2.04, 2.04, 6.73], [-0.0, 8.16, 6.58], [-0.0, 8.15, 9.53], [-2.04, 2.04, 9.56], [-2.06, 2.05, 12.44], [0.0, 8.14, 12.44], [0.1, 8.21, 15.39], [-2.07, 2.13, 15.26], [-5.65, 6.57, 29.05], [0.47, 3.51, 29.26], [0.46, 3.51, 26.95], [-5.65, 6.57, 27.01], [-5.65, 6.57, 24.76], [0.46, 3.51, 24.76], [0.45, 3.5, 22.52], [-5.64, 6.56, 22.58], [-5.59, 6.52, 20.41], [0.48, 3.48, 20.36], [0.52, 3.49, 18.35], [-5.59, 6.63, 18.16], [-3.61, 10.65, 29.05], [2.5, 7.59, 29.26], [2.5, 7.59, 26.95], [-3.61, 10.64, 27.01], [-3.61, 10.64, 24.76], [2.5, 7.59, 24.76], [2.5, 7.6, 22.49], [-3.61, 10.65, 22.53], [-3.55, 10.71, 20.3], [2.47, 7.56, 20.27], [2.45, 7.46, 18.16], [-3.67, 10.7, 17.98], [-4.63, 3.52, 29.05], [-6.67, 4.53, 29.26], [-6.67, 4.53, 26.95], [-4.63, 3.51, 27.01], [-4.63, 3.51, 24.76], [-6.67, 4.53, 24.76], [-6.67, 4.52, 22.49], [-4.63, 3.52, 22.49], [-4.57, 3.47, 20.19], [-6.64, 4.55, 20.28], [-6.61, 4.66, 18.19], [-4.56, 3.61, 17.9], [-1.57, 4.53, 29.05], [-3.61, 5.55, 29.26], [-3.61, 5.55, 26.95], [-1.57, 4.53, 27.01], [-1.58, 4.53, 24.76], [-3.61, 5.55, 24.76], [-3.59, 5.54, 22.5], [-1.57, 4.51, 22.54], [-1.61, 4.47, 20.32], [-3.58, 5.56, 20.29], [-3.56, 5.65, 18.21], [-1.5, 4.45, 18.01], [-2.59, 7.59, 29.05], [-4.63, 8.61, 29.26], [-4.63, 8.61, 26.95], [-2.59, 7.59, 27.01], [-2.59, 7.59, 24.76], [-4.63, 8.61, 24.76], [-4.63, 8.62, 22.52], [-2.6, 7.6, 22.54], [-2.55, 7.65, 20.32], [-4.65, 8.64, 20.36], [-4.69, 8.63, 18.35], [-2.67, 7.68, 18.01], [0.47, 8.61, 29.05], [-1.57, 9.62, 29.26], [-1.57, 9.63, 26.95], [0.46, 8.61, 27.01], [0.46, 8.61, 24.76], [-1.58, 9.62, 24.76], [-1.56, 9.64, 22.47], [0.46, 8.6, 22.49], [0.41, 8.64, 20.17], [-1.58, 9.66, 20.22], [-1.71, 9.68, 18.03], [0.4, 8.52, 17.88], [-0.55, 1.48, 29.05], [-2.59, 2.49, 29.26], [-2.59, 2.49, 26.95], [-0.55, 1.47, 27.01], [-0.56, 1.47, 24.76], [-2.59, 2.49, 24.76], [-2.62, 2.47, 22.47], [-0.56, 1.47, 22.53], [-0.63, 1.41, 20.29], [-2.59, 2.46, 20.22], [-2.46, 2.46, 18.03], [-0.49, 1.42, 17.98], [1.48, 5.55, 29.05], [-0.55, 6.57, 29.26], [-0.55, 6.57, 26.95], [1.48, 5.55, 27.01], [1.48, 5.55, 24.76], [-0.56, 6.57, 24.76], [-0.57, 6.59, 22.49], [1.47, 5.55, 22.57], [1.41, 5.61, 20.39], [-0.6, 6.56, 20.28], [-0.62, 6.48, 18.18], [1.42, 5.48, 18.12]], "relaxed_positions_A": [[-2.04, 6.12, 6.73], [-4.08, 4.08, 6.58], [-4.08, 4.08, 9.53], [-2.04, 6.12, 9.56], [-2.04, 6.12, 12.43], [-4.08, 4.09, 12.42], [-4.2, 3.99, 15.37], [-2.04, 6.11, 15.4], [-2.04, 10.19, 6.73], [-4.08, 8.16, 6.58], [-4.08, 8.15, 9.53], [-2.04, 10.19, 9.56], [-2.02, 10.18, 12.41], [-4.08, 8.14, 12.41], [-4.02, 8.08, 15.2], [-2.04, 10.1, 15.23], [-6.12, 6.12, 6.73], [-0.0, 0.01, 6.58], [-0.0, 0.0, 9.53], [-6.12, 6.12, 9.56], [-6.12, 6.09, 12.41], [-0.0, 0.01, 12.39], [-0.01, 0.01, 15.23], [-6.2, 6.08, 15.31], [2.04, 6.12, 6.73], [-0.0, 4.08, 6.58], [-0.0, 4.08, 9.53], [2.04, 6.12, 9.56], [2.04, 6.15, 12.42], [0.01, 4.1, 12.41], [-0.05, 4.15, 15.2], [2.13, 6.15, 15.31], [-2.04, 2.04, 6.73], [-0.0, 8.16, 6.58], [-0.0, 8.15, 9.53], [-2.04, 2.04, 9.56], [-2.06, 2.05, 12.41], [0.0, 8.15, 12.42], [0.12, 8.24, 15.38], [-2.04, 2.14, 15.23], [-5.61, 6.61, 29.01], [0.5, 3.55, 29.22], [0.5, 3.55, 26.9], [-5.61, 6.61, 26.96], [-5.62, 6.61, 24.72], [0.5, 3.55, 24.72], [0.46, 3.54, 22.48], [-5.61, 6.61, 22.52], [-5.54, 6.5, 20.35], [0.5, 3.56, 20.3], [0.56, 3.56, 18.29], [-5.57, 6.66, 18.11], [-3.58, 10.69, 29.01], [2.54, 7.63, 29.22], [2.54, 7.63, 26.9], [-3.58, 10.68, 26.96], [-3.58, 10.68, 24.72], [2.53, 7.63, 24.72], [2.58, 7.62, 22.44], [-3.58, 10.68, 22.49], [-3.55, 10.79, 20.27], [2.5, 7.62, 20.25], [2.5, 7.46, 18.12], [-3.62, 10.71, 17.99], [-4.59, 3.55, 29.01], [-6.63, 4.57, 29.22], [-6.63, 4.57, 26.9], [-4.6, 3.55, 26.96], [-4.6, 3.55, 24.72], [-6.64, 4.57, 24.72], [-6.68, 4.57, 22.44], [-4.59, 3.54, 22.48], [-4.57, 3.55, 20.2], [-6.61, 4.57, 20.25], [-6.6, 4.73, 18.13], [-4.56, 3.61, 17.89], [-1.54, 4.57, 29.01], [-3.57, 5.59, 29.22], [-3.58, 5.59, 26.9], [-1.54, 4.57, 26.96], [-1.54, 4.57, 24.72], [-3.58, 5.59, 24.72], [-3.54, 5.59, 22.45], [-1.53, 4.55, 22.49], [-1.61, 4.59, 20.27], [-3.57, 5.58, 20.25], [-3.53, 5.65, 18.14], [-1.47, 4.5, 18.03], [-2.56, 7.63, 29.01], [-4.59, 8.64, 29.22], [-4.6, 8.65, 26.9], [-2.56, 7.63, 26.96], [-2.56, 7.63, 24.72], [-4.6, 8.64, 24.72], [-4.57, 8.65, 22.48], [-2.56, 7.64, 22.49], [-2.5, 7.61, 20.27], [-4.6, 8.64, 20.3], [-4.66, 8.63, 18.29], [-2.63, 7.69, 18.03], [0.5, 8.65, 29.01], [-1.54, 9.66, 29.22], [-1.54, 9.66, 26.9], [0.5, 8.64, 26.96], [0.5, 8.64, 24.72], [-1.54, 9.66, 24.72], [-1.59, 9.67, 22.43], [0.49, 8.65, 22.47], [0.48, 8.64, 20.19], [-1.55, 9.68, 20.21], [-1.68, 9.76, 18.02], [0.47, 8.59, 17.89], [-0.52, 1.52, 29.01], [-2.56, 2.53, 29.22], [-2.56, 2.53, 26.9], [-0.52, 1.51, 26.96], [-0.52, 1.51, 24.72], [-2.56, 2.53, 24.72], [-2.51, 2.52, 22.44], [-0.52, 1.51, 22.49], [-0.56, 1.4, 20.26], [-2.55, 2.51, 20.21], [-2.42, 2.44, 18.02], [-0.47, 1.48, 17.99], [1.52, 5.59, 29.01], [-0.52, 6.61, 29.22], [-0.52, 6.61, 26.9], [1.52, 5.59, 26.96], [1.52, 5.59, 24.72], [-0.52, 6.61, 24.72], [-0.56, 6.61, 22.44], [1.51, 5.58, 22.51], [1.45, 5.7, 20.34], [-0.53, 6.61, 20.25], [-0.57, 6.55, 18.14], [1.47, 5.53, 18.1]], "largest_force_eV_per_A": 0.068}, "notes_on_the_results": {"warnings": ["HoAs has few states at its Fermi level, which its faces, strain or doping can therefore move, and it's calculated without spin–orbit coupling."]}, "run_times": ["structure search with the learned potential PET-MAD and D3 (136 atoms): 123 s on 16 vCPUs (AMD EPYC).", "r²SCAN+rVV10 relaxation of a slab in our DFT code, 3 runs (40 to 136 atoms): 29 to 1,176 s each on 16 vCPUs (AMD EPYC, Intel Xeon).", "r²SCAN+rVV10 single point of a slab in our DFT code (136 atoms): 481 s on 60 vCPUs (Intel Xeon).", "r²SCAN+rVV10 single point of a slab in our DFT code, 2 runs (40 to 96 atoms): 91 to 128 s each on 16 vCPUs (AMD EPYC, Intel Xeon)."]}